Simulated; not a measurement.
{"formula": "Mn3Cr2V(PO4)6", "space_group": "P1", "property": "effective masses", "method": {"name": "r²SCAN+U without spin–orbit coupling or phonons, as the bare bands' conductivity masses, averaged over each edge's carriers at 300 K", "program": "The DFT code and BoltzTraP2 26.3.1"}, "notes": ["A carrier's mass is the harmonic mean over directions.", "The distance to the next band is the least at one k-point, among the states within 0.1 eV of the edge.", "A density-of-states mass is that of one band with both spins which would hold as many carriers.", "The moments are held in their order, which a real crystal may have lost at 300 K. Another order, even of nearly the same energy, can halve or double a heavy mass.", "Values are capped at 50 mₑ. A heavier mass is only rough, and the interpolation's noise can make it far too light.", "These masses can depend strongly on the U, and with the same U two codes differed by a quarter in one of our tests. Real carriers in such a crystal may hop as small polarons, which are left out.", "Coordinates of k are in the reciprocal axes of the conventional cell.", "The remaining notes are on the crystal's structure and ground state.", "In our tests on oxides, the gap in r²SCAN with a U missed measured ones by 0.5 eV on average, and was about as often too wide as too narrow.", "r²SCAN+U can choose the wrong magnetic order, or give one to a crystal that really has none.", "With a U, an order of the d orbitals can distort a crystal far more than it really does."], "caution": "Some of these results are doubtful; see the notes after them.", "values": {"electron_mass_mₑ": 1.8, "electron_masses_by_direction_mₑ": {"along [11−1]": 0.91, "at 10° from [1−1−1]": 3.3, "at 9° from [1−11]": 4.4}, "electron_density_of_states_mass_mₑ": 1.4, "effective_density_of_conduction_states_at_300_K_per_cm3": 4.3e+19, "conduction_bottom_at": "zone-boundary point k = (0.5, 0.5, 0)", "distance_to_the_next_conduction_band_of_its_spin_eV": 0.45, "distance_to_the_conduction_bottom_of_the_other_spin_eV": 0.28, "hole_mass_mₑ": 26, "hole_masses_by_direction_mₑ": {"at 11° from [01−1]": 13, "at 9° from [1−1−1]": 42, "at 5° from a": "over 50"}, "hole_density_of_states_mass_mₑ": 8.3, "effective_density_of_valence_states_at_300_K_per_cm3": 6e+20, "valence_top_at": "zone-boundary point k = (0.5, 0, 0.5)", "distance_to_the_next_valence_band_of_its_spin_eV": 0.06, "distance_to_the_valence_top_of_the_other_spin_eV": 0.76}, "structure": {"cell": {"a": 8.24, "b": 8.243, "c": 8.383, "alpha": 62.2, "beta": 62.35, "gamma": 62.45}, "sites": [["Mn", "1a", 0, 0, 0], ["Mn", "1a", 0.2049, 0.206, 0.2073], ["Mn", "1a", 0.4904, 0.5073, 0.498], ["Cr", "1a", 0.3525, 0.3552, 0.3562], ["Cr", "1a", 0.847, 0.8585, 0.8536], ["V", "1a", 0.7042, 0.7056, 0.7131], ["P", "1a", 0.1025, 0.8052, 0.4166], ["P", "1a", 0.2982, 0.6095, 0.9088], ["P", "1a", 0.4051, 0.1102, 0.8018], ["P", "1a", 0.6066, 0.9024, 0.307], ["P", "1a", 0.8001, 0.4037, 0.104], ["P", "1a", 0.8927, 0.3111, 0.6028], ["O", "1a", 0.0355, 0.8496, 0.2586], ["O", "1a", 0.0941, 0.3105, 0.4586], ["O", "1a", 0.0957, 0.772, 0.924], ["O", "1a", 0.1703, 0.9516, 0.4024], ["O", "1a", 0.2434, 0.0411, 0.8451], ["O", "1a", 0.2605, 0.5987, 0.4285], ["O", "1a", 0.2965, 0.4637, 0.1079], ["O", "1a", 0.3281, 0.5397, 0.7591], ["O", "1a", 0.3845, 0.1752, 0.9503], ["O", "1a", 0.4213, 0.2627, 0.5977], ["O", "1a", 0.4567, 0.1033, 0.306], ["O", "1a", 0.4602, 0.6934, 0.8462], ["O", "1a", 0.533, 0.75, 0.3363], ["O", "1a", 0.5949, 0.415, 0.2486], ["O", "1a", 0.6091, 0.9477, 0.7787], ["O", "1a", 0.688, 0.8381, 0.4661], ["O", "1a", 0.7352, 0.3664, 0.5243], ["O", "1a", 0.7606, 0.9229, 0.1034], ["O", "1a", 0.7773, 0.6099, 0.9454], ["O", "1a", 0.8363, 0.4621, 0.6947], ["O", "1a", 0.8565, 0.2433, 0.0283], ["O", "1a", 0.9022, 0.1067, 0.7501], ["O", "1a", 0.9417, 0.7767, 0.6194], ["O", "1a", 0.9457, 0.3824, 0.1758]], "relaxed_in": "r²SCAN+U (U = 1.7 eV on Mn, 1 eV on Cr and 1 eV on V)", "starting_structure": "a calculated one from the Materials Project"}, "ground_state": {"method": "r²SCAN+U", "program": "dft", "energy_above_hull_meV_per_atom": 90, "magnetic_order": "ferrimagnetic", "kind_of_order_is_decided_in_this_method": false}, "notes_on_the_results": {"notes": ["Holes, whose edge lies at the zone-boundary point k = (0.5, 0, 0.5): 13.4 mₑ at 11° from [01−1], 42.2 at 9° from [1−1−1] and 51 at 5° from a, with a harmonic mean of 25.5. Their density-of-states mass, that of one band with both spins which would hold as many carriers as all their valleys do, is 8.27 mₑ. At the edge's own wavevector, the next band of its spin lies 0.20 eV lower. Among the states within 0.1 eV of the edge, that vertical distance falls to about 0.06 eV. The other spin's edge lies about 0.76 eV lower.", "HSE06 puts the conduction bottom at zone-boundary point k = (0.5, 0, 0.5), so the electrons' masses may differ from these.", "The gap of these bands, 0.23 eV, is well under HSE06's, 1.44, but HSE06 can overstate the gaps of such compounds, so either may be the nearer.", "The real crystal may be a metal, without these band edges.", "The remaining notes are on the crystal's structure and ground state.", "The crystal's relaxation began in space group R3 with 36 atoms in the primitive cell, and didn't keep that symmetry.", "The magnetic order is undecided, since the lowest states are too close to rank with confidence.", "The gap depends on the order: in r²SCAN+U and on the same k-points, another state, with opposed spins and no net moment, has a gap that is 0.14 eV wider."], "on_the_method": {"known_error": "We have no test on magnets or on bands as narrow as its holes', whose masses depend strongly on the functional and the U, and whose real carriers often hop as small polarons."}}, "run_times": {"this_property": ["r²SCAN+U single point with band energies, 5 runs (36 atoms, 120 k-points, spin-polarised): from 2.7 min (bands at 63 k-points) to 6.6 min (bands at 320 k-points) on 16 vCPUs (AMD EPYC), summing to 25 min.", "BoltzTraP2, band interpolation and Boltzmann transport (36 atoms, 6 bands, 583 irreducible k-points): 6 s on 4 vCPUs (AMD EPYC).", "Together these used 6.7 vCPU-hours."]}}